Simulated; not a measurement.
{"formula": "PuGa3", "space_group": "P6_3/mmc", "property": "plasma frequency and Fermi velocity", "method": {"name": "r²SCAN", "program": "The DFT code and BoltzTraP2 26.3.1", "known_error": "In our tests on 28 metals, its plasma frequencies missed the measured ones by 13% in the median and were mostly too high, most of all in the magnets Fe and FeSn, at 1.7 and 2.6 times the measured."}, "notes": ["BoltzTraP2 interpolated the bands from 2055 irreducible k-points. The sums over the Fermi surface are at 300 K, without spin–orbit coupling, averaged over magnetic domains. The plasma frequency is Drude's, unscreened. All electrons are taken to have one mean free path λ, which isn't calculated. Correlations that make electrons heavier are left out.", "In reality an actinide's 5f bands are much changed by spin–orbit coupling and by correlation, which are left out, so these figures are only a rough guide wherever those bands reach the Fermi level.", "These are the figures of the magnetic order that is given, and can change much with that order.", "The remaining notes are on the crystal's structure and ground state.", "A partly filled 5f shell has several states in r²SCAN, and a calculation can end in one that is up to 0.1 eV per atom above the lowest, with another gap and another ranking of the magnetic orders. In our tests, r²SCAN's volumes for metals with moments on plutonium ran from 6% too small to 10% too large.", "The ground state's moments on plutonium are the spins alone, without the orbital moments that spin–orbit coupling brings. The real moments on plutonium, and their order, may be quite different, and in many such metals they vanish.", "DFT can miss strong correlation in the 5f bands of plutonium, so the real states at the Fermi level may be quite different.", "r²SCAN can give a metal moments that are too large, or that the real one lacks, and can choose the wrong order."], "caution": "The crystal's structure or ground state is in some doubt; see the notes after the results.", "structure": {"cell": {"a": 6.31, "c": 4.523}, "sites": [["Pu", "2c", "1/3", "2/3", 0.25], ["Ga", "6h", 0.8531, 0.7062, 0.25]], "relaxed_in": "r²SCAN", "starting_structure": "a calculated one from the Materials Project"}, "values": {"plasma_frequency_eV": 2.49, "rms_fermi_velocity_1e5_m_per_s": 2.64, "resistivity_times_mean_free_path_1e-16_ohm_m2": 24.9, "lowest_plasma_frequency_eV": 2.14, "highest_plasma_frequency_eV": 3.08, "resistivity_times_mean_free_path_along_best_axis_1e-16_ohm_m2": 17.2, "resistivity_times_mean_free_path_along_worst_axis_1e-16_ohm_m2": 32.2}, "ground_state": {"method": "r²SCAN", "program": "dft", "energy_above_hull_meV_per_atom": 0, "magnetic_order": "antiferromagnetic"}, "notes_on_the_results": {"notes": ["The plasma frequency is 2.14 eV in the ab plane and 3.08 along c, with a root mean square of 2.49. On their own k-mesh, these sums have 0.67 states per eV and atom at the Fermi level.", "The resistivity times λ is 32.2 × 10⁻¹⁶ Ω m² in the ab plane and 17.2 along c, with a harmonic mean of 24.9.", "The remaining notes are on the crystal's structure and ground state.", "In its magnetic order, a distortion strains the crystal by up to 0.4% and shifts atoms by up to 0.02 Å, which is averaged out in the structure that is given.", "Spin–orbit coupling takes the ground state's density of states at the Fermi level from 0.67 to 0.98 per eV per atom. So large a change may come from a sharp peak, and is then unreliable."]}, "run_times": {"this_property": ["r²SCAN single point with band energies, 13 runs (16 atoms, 288 k-points, spin-polarised): from 60 s (bands at 54 k-points) to 2.8 min (bands at 514 k-points) on 16 vCPUs (AMD EPYC), summing to 26 min.", "BoltzTraP2, band interpolation and Boltzmann transport, 5 runs (16 atoms): from 3 s (20 bands, 135 irreducible k-points) to 23 s (22 bands, 2,055 irreducible k-points) on 4 vCPUs (AMD EPYC), summing to 40 s.", "Together these used 7.1 vCPU-hours."]}}